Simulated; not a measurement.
{"formula": "Mg0.25Zn0.75WO4", "space_group": "P2/c", "property": "random alloy", "of": {"alloy": "Mg1-xZnxWO4", "x": 0.75}, "method": {"name": "r²SCAN on a special quasirandom cell of 120 atoms, at 0 K and without the entropy of mixing; the gap is HSE06's without spin–orbit coupling, self-consistent on one k-point, plus what a dense mesh adds in the end members, and with degenerate band edges averaged", "program": "The DFT code, and icet 4.0 for the arrangement", "known_error": "In our tests on 35 oxides of early transition metals to which it gave over 4 eV, HSE06's gap was always wider than the measured one, mostly an edge of absorption, by 1.0 eV on average; in 15 alloys, mostly of tetrahedral semiconductors, its bowing was 0.2 eV off on average."}, "notes": ["A point with no name holds a band edge of an end member, and in the alloy may lie on a valley's slope.", "In our tests two codes' mixing energies differed by up to 1.3 meV per atom, which here would be 0.04 eV in the interaction parameter.", "The distances are means over each shared site's 6 nearest atoms.", "The formation energy is relative to hcp Zn, hcp Mg, bcc W and O₂ molecules.", "Coordinates of k are in the reciprocal axes of the conventional cell."], "caution": "Some of these results are doubtful; see the notes after them.", "values": {"band_gap_eV": 4.52, "band_gap_with_spin_orbit_eV": 4.51, "gap_type": null, "valence_top_at": "near k = (0.31, 0, −0.3)", "conduction_bottom_at": "zone-boundary point k = (0, 0.5, 0)", "least_direct_gap_eV": 4.56, "gaps_to_the_conduction_edge_at_other_points_eV": {"near k = (0.26, 0.36, −0.25)": 4.79, "Γ": 4.93}, "bowing_at_this_x_eV": 0.13, "end_members_gaps_in_this_structure_eV": {"MgWO4": 4.87, "ZnWO4": 4.41}, "mixing_energy_meV_per_atom": -0.2, "interaction_parameter_eV_per_shared_site": -0.006, "formation_energy_eV_per_atom": -2.27, "density_g_per_cm3": 7.66, "volume_Å3_per_atom": 10.95, "volume_above_vegards_law_percent": 0.0, "mean_nearest_neighbour_distances_Å": {"Mg–O": 2.09, "Zn–O": 2.1}}, "structure": {"cell": {"a": 4.678, "b": 5.715, "c": 4.915, "beta": 90.52}, "sites": [[{"Mg": 0.25, "Zn": 0.75}, "2e", 0, 0.1775, 0.25], ["W", "2f", 0.5, 0.683, 0.25], ["O", "4g", 0.2436, 0.1237, 0.5977], ["O", "4g", 0.2834, 0.3936, 0.0636]], "relaxed_in": "r²SCAN", "starting_structure": "one between the relaxed MgWO4 and ZnWO4, both begun in the structure of MgWO4, which is a measured one from the Crystallography Open Database"}, "ground_state": {"method": "r²SCAN", "program": "dft", "energy_above_hull_meV_per_atom": 0}, "notes_on_the_results": {"notes": ["The direct and indirect gaps are too close to tell which is the smaller.", "The structure is the supercell's average, in MgWO4's symmetry, and the atoms lie up to 0.05 Å from its sites. A learned potential took the relaxation's first steps, and DFT finished it.", "Another structure of this formula, one built by analogy with a form of CuZn₃W₄O₁₆, in space group P2, is level with the crystal, and has nearly the same volume."]}, "run_times": {"this_property": ["r²SCAN single point, 3 runs (12 atoms): from 8 s (300 k-points) to 19 s (72 k-points, spin-polarised) on 4 vCPUs, summing to 39 s.", "r²SCAN relaxation (12 atoms, 72 k-points, 7 steps): 10 s on 4 vCPUs (Intel Xeon 6975P-C).", "r²SCAN single point with band energies, 3 runs (12 atoms, 72 k-points): from 5 s (bands at 30 k-points) to 30 s (bands at 163 k-points) on 4 vCPUs, summing to 40 s.", "r²SCAN+SOC single point with band energies (12 atoms, 48 k-points, bands at 14 k-points): 18 s on 4 vCPUs (Intel Xeon Platinum 8488C).", "The learned potential PET-MAD, first guess at the structure, which DFT may not use (12 atoms): 11 s on 4 vCPUs (AMD EPYC).", "r²SCAN single point, 4 runs (12 atoms): from 7 s (80 k-points) to 13 s (72 k-points, spin-polarised) on 4 vCPUs (AMD EPYC), summing to 39 s.", "r²SCAN relaxation (12 atoms, 72 k-points, 7 steps): 11 s on 4 vCPUs (AMD EPYC).", "r²SCAN relaxation (120 atoms, 2×2×2 k-mesh, 6 steps): 78 s on 16 vCPUs (AMD EPYC).", "r²SCAN single point with band energies, 2 runs: 7 s (12 atoms, 72 k-points, bands at 139 k-points) and 41 s (120 atoms, 1 k-point, bands at 12 k-points) on 16 vCPUs (AMD EPYC).", "r²SCAN single point with band energies, 4 runs (12 atoms): from 6 s (72 k-points, bands at 15 k-points) to 8 s (72 k-points, bands at 49 k-points) on 4 vCPUs (AMD EPYC), summing to 26 s.", "The learned potential PET-MAD, relaxations of the shaken end members, with the choice of their supercell (120 atoms): 54 s on 4 vCPUs (Intel Xeon).", "HSE06 single point with band energies, 4 runs (12 atoms, bands at 9 k-points): from 12 s (48 k-points) to 15 s (10 k-points) on 16 vCPUs (AMD EPYC), summing to 55 s.", "icet and the learned potential PET-MAD, search for a special quasirandom structure, and its relaxation to start DFT from (120 atoms): 93 s on 4 vCPUs (Intel Xeon).", "r²SCAN+SOC single point with band energies, 2 runs (12 atoms, 10 k-points, bands at 9 k-points): 11 to 12 s each on 4 vCPUs (AMD EPYC).", "HSE06 single point with unfolded bands (120 atoms, 1 k-point, bands at 9 k-points): 55 min on 16 vCPUs (AMD EPYC).", "Together these used 16 vCPU-hours.", "Of these, the runs added for a random alloy's supercell (methods run: r²SCAN, a learned potential, HSE06, r²SCAN+SOC) used 16 vCPU-hours.", "A calculation may also rest on runs that weren't added for it.", "Its runs, timed or not, include those on its pure end members."]}}